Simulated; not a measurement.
{"formula": "Cr4CoIr3", "space_group": "I4/mmm", "property": "electric field gradients and quadrupole couplings", "method": {"name": "r²SCAN", "program": "dft", "known_error": "These runs use the DFT code's usual PAW data, as the ground state did."}, "notes": ["The gradients are for atoms at rest. Vzz is the tensor's principal value of largest size. A coupling is the size of eQVzz/h, for the isotope's tabulated quadrupole moment Q (Stone, IAEA, INDC(NDS)-0833, 2021). A site's number counts its element's sites in the structure's order.", "Spin–orbit coupling is left out, which can move the gradients at and beside Ir. In our tests it moved some heavy elements' by next to nothing, and Bi's in Bi₂Se₃ by over half.", "The remaining notes are on the crystal's structure and ground state.", "r²SCAN puts the magnetic metals Cr, Fe and Co too low in energy beside many of their compounds, so one that has been made can seem unstable, most of all where that element is among its competing phases.", "r²SCAN can give a metal moments that are too large, or that the real one lacks, and can choose the wrong order.", "r²SCAN's large moments on Cr made several metals' volumes over 5% too large in our tests."], "caution": "Some of these results are doubtful; see the notes after them.", "values": {"sites": {"Cr": {"Vzz_1e21_V_per_m2": -0.94, "asymmetry": 0.98, "isotope": "53Cr", "quadrupole_coupling_size_MHz": 3.41, "highest_NQR_line_MHz": 1.96}, "Co": {"Vzz_1e21_V_per_m2": -4.02, "asymmetry": 0.38, "isotope": "59Co", "quadrupole_coupling_size_MHz": 40.8, "highest_NQR_line_MHz": 8.62}, "Ir1": {"Vzz_1e21_V_per_m2": -1.44, "asymmetry": 0.96, "Vzz_axis": "at right angles to c", "isotope": "191Ir", "quadrupole_coupling_size_MHz": 28.5, "highest_NQR_line_MHz": 16.3}, "Ir2": {"Vzz_1e21_V_per_m2": 5.26, "asymmetry": 0.23, "Vzz_axis": "along c", "isotope": "191Ir", "quadrupole_coupling_size_MHz": 104, "highest_NQR_line_MHz": 52.3}}}, "structure": {"cell": {"a": 3.772, "c": 14.788}, "sites": [["Cr", "8g", 0, 0.5, 0.1225], ["Co", "2a", 0, 0, 0], ["Ir", "2b", 0, 0, 0.5], ["Ir", "4e", 0, 0, 0.2494]], "relaxed_in": "r²SCAN", "starting_structure": "a calculated one from the Alexandria database"}, "ground_state": {"method": "r²SCAN", "program": "dft", "energy_above_hull_meV_per_atom": 72, "magnetic_order": "antiferromagnetic"}, "notes_on_the_results": {"notes": ["At Ir1, a coarser mesh of k-points changes the gradient by 11%.", "By Löwdin's projections in the DFT code, Ir1's d orbitals hold 7.99 electrons, and dxy + dx²−y² − (dxz + dyz)/2 − dz² is +0.02, with z along the axis of Vzz; Ir2's d orbitals hold 7.94 electrons, and dxy + dx²−y² − (dxz + dyz)/2 − dz² is −0.08, with z along the axis of Vzz. These counts move charge from anions to cations, so they compare only between sites with like neighbours, and to about 0.03 electron. A positive imbalance makes Vzz more positive, but uneven p orbitals, which aren't counted, often outweigh it.", "The gradient at Ir1 and Ir2 is less sure than the known error says.", "At Cr and Co, a coarser mesh of k-points may change the gradient by up to a quarter, or by 0.04 × 10²¹ V/m² where it is small.", "The gradients are those of the magnetic state, whose order, uneven filling of the orbitals or slight distortion can give a site a gradient or an asymmetry that the structure's symmetry forbids. Where it makes a site's atoms differ, the largest is given. Vzz runs from −0.94 to −0.70 at Cr. An NQR line leaves out the hyperfine field of that order, which would split it.", "Where the asymmetry is near 1, Vzz's sign and axis say little.", "The remaining notes are on the crystal's structure and ground state.", "In its magnetic order, a distortion shifts atoms by up to 0.01 Å, which is averaged out in the structure that is given."]}, "run_times": {"this_property": ["r²SCAN single point with electric field gradients (16 atoms, 864 k-points, spin-polarised): 6.7 min on 16 vCPUs (Intel Xeon).", "r²SCAN single point with electric field gradients on a coarser k-mesh as a check (16 atoms, 462 k-points, spin-polarised): 1.8 min on 16 vCPUs (Intel Xeon).", "r²SCAN single point (16 atoms, 462 k-points, spin-polarised): 55 s on 16 vCPUs (AMD EPYC).", "Together these used 2.5 vCPU-hours."]}}